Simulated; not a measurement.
{"formula": "SrMg2Sb2", "space_group": "P-3m1", "property": "point defect", "of": {"defect": "C on Sb's site"}, "method": {"name": "r²SCAN+rVV10 supercell at one k-point, searched from several starting structures in PBEsol, corrected for its size, and set against HSE06's band edges", "program": "VASP 6.6.1, with our DFT code for the band edges and the permittivity, and pydefect 0.10.1 for the correction", "known_error": "Twenty-four acceptors' levels were 0.26 eV from measured ones on average, and mostly too deep; formation energies were 0.5 eV off for Schottky and Frenkel pairs, nearly all in halides, and a like calculation of neutral oxygen vacancies was 0.8 eV off."}, "notes": ["Charges from +1 to −1 were calculated, in a supercell of 50 atoms whose images lie 11.3 Å apart. There, at one mean-value k-point, away from Γ, VASP relaxed ten defect structures with PBEsol, and then, with r²SCAN+rVV10, the best at each charge that the defect held. A relaxation stops, often at its first step in the second functional, once it is predicted to gain under 4 meV more in the first or 8 meV in the second, and that gain is counted. One that runs out of steps may have up to 50 meV left. The size correction (after Kumagai and Oba) uses a static permittivity of 13.2 to 14.6 by axis.", "Only the nearest neighbours are listed, so longer bonds may be left out.", "The remaining notes are on the crystal's structure and ground state.", "The gap in r²SCAN+rVV10 is typically 20 to 30% too narrow, by our tests.", "With spin–orbit coupling a gap in r²SCAN+rVV10 is usually too narrow, so it needn't be nearer the real one than the gap without."], "caution": "Some of these results are doubtful; see the notes after them.", "structure": {"cell": {"a": 4.708, "c": 7.821}, "sites": [["Sr", "1a", 0, 0, 0], ["Mg", "2d", "1/3", "2/3", 0.3723], ["Sb", "2d", "1/3", "2/3", 0.7429]], "relaxed_in": "r²SCAN+rVV10", "starting_structure": "a measured one from the Crystallography Open Database"}, "values": {"host_band_gap_eV": 1.5, "stable_charges": [0, -1], "transition_levels": [{"charges": "0/-1", "above_valence_band_eV": 0.04, "below_conduction_band_eV": 1.47, "kind": "shallow acceptor"}], "formation_energy_with_fermi_level_at_valence_band_top_eV": {"0": 3.05, "-1": 3.09}, "formation_energy_with_fermi_level_in_mid_gap_eV": 2.34, "growth_for_these_energies": {"favours_the_defect": "most", "chemical_potentials_from_elements_at_0_K_eV": {"C": 0.0, "Sb": -1.85}, "in_equilibrium_with": ["elemental C", "elemental Mg", "solid Sr₂MgSb₂ from OQMD"]}}, "ground_state": {"method": "r²SCAN+rVV10", "program": "our DFT code", "energy_above_hull_meV_per_atom": 0, "magnetic_order": "none"}, "notes_on_the_results": {"notes": ["Aligned by the mean electrostatic potential, HSE06's valence-band top lies 0.18 eV below r²SCAN+rVV10's, and its conduction-band bottom 0.04 eV above r²SCAN+rVV10's, whose gap is 1.28 eV with the supercell's settings. These values leave out spin–orbit coupling, which narrows the ground state's gap by 0.21 eV. Unless it is said below, a deep level stays put while those edges move, so its depth changes by that edge's shift.", "The level (0/−1) is shallow: no deeper state of its hole was found by a search that began in PBEsol, and a hydrogen-like model with a calculated band mass of 0.47 free-electron masses binds it by roughly 0.035 eV.", "At a charge of −1, it has 4 Mg at 2.22 to 2.34 Å and 3 Sr at 3.46 Å, where Sb had 4 Mg at 2.86 to 2.90 Å and 3 Sr at 3.38 Å, and lies 0.4 Å off the site.", "With the Fermi level at the valence-band top, the formation energy is 3.88 eV at a charge of +1. By these runs that charge is never stable, and in a larger cell the defect may not keep it."]}, "run_times": {"this_property": ["Our DFT code, r²SCAN single point, 2 runs (5 atoms): 5 s (75 k-points) and 7 s (288 k-points) on 4 vCPUs (AMD EPYC).", "Our DFT code, r²SCAN single point with band energies, 2 runs (5 atoms, 75 k-points): 6 s (bands at 22 k-points) and 9 s (bands at 68 k-points) on 4 vCPUs (AMD EPYC).", "Our DFT code, HSE06 single point with band energies (5 atoms, 144 k-points, bands at 1 k-point): 16 s on 16 vCPUs (AMD EPYC).", "Our DFT code, r²SCAN single point with band energies (5 atoms, 144 k-points, bands at 4 k-points): 3 s on 4 vCPUs (AMD EPYC).", "Our DFT code, r²SCAN DFPT Γ-point phonons, permittivity and Born charges with their ground state (5 atoms, 144 k-points, 405-point k-mesh for the density and further k-points of its own for the field's response): 48 s on 16 vCPUs (Intel Xeon).", "pydefect, finite-size charge corrections, 9 runs: 2 to 3 s each on 4 vCPUs (AMD EPYC), summing to 19 s.", "Its runs, timed or not, include those on the perfect crystal, and any on an element, but not those behind its hull of competing phases."]}}